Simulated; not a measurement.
{"formula": "RbLuGeS3", "space_group": "P2_1/m", "property": "orbital make-up of the electronic states", "method": {"name": "r²SCAN+rVV10, with Löwdin's projections of the states", "program": "our DFT code", "known_error": "In our tests on 61 crystals, our DFT code and VASP agreed within 0.05 eV on a centre and 1 point on a share nine times in ten, but another choice of orbitals often changes a share by 10 to 60% of itself, and typically moves a centre by 0.1 eV, or by 0.3 for an early metal's d and 0.7 for a metal's p."}, "notes": ["Our DFT code projects the states on free atoms' orbitals, made orthogonal by Löwdin's method, and our own script averages over energy, so counts and shares are approximate.", "A shell's centre is the mean energy of the middle 80% of its filled states, over all its element's atoms, and its marks are the means around their 10% and 90% points. Its count includes its share of the bonds, so a formally empty shell has one too.", "Energies are from the valence-band top, and states are counted down to −12 eV, or −17 for Rb 4p, Lu 5d, Ge 4s, Ge 4p and S 3p. A shell may have gaps between its marks, so its centre is a mean and needn't be a level. Weight in a distant band can pull a mark far out, and the centre too.", "The shares of the highest filled and the lowest empty state are means over any states that are degenerate with them. Those within 0.3 eV can differ, since a flatter band nearby can outweigh that state.", "The rest of the states lies in shells that aren't named, such as most elements' outer s, or in no orbital, as between the atoms. Most metals' empty p shells aren't projected on, so their neighbours' counts and shares take in part of that weight.", "The d shell of Lu is wide enough to take in part of the neighbours' states, so its weight in the filled states can be too high.", "r²SCAN puts Lu's filled 4f levels too high, so their centre is too shallow.", "These states are calculated without spin–orbit coupling, which would split Lu 4f and Rb 4p.", "The remaining notes are on the crystal's structure and ground state.", "The gap in r²SCAN+rVV10 is typically 20 to 30% too narrow, by our tests."], "values": {"filled_shells": {"Rb 4p": {"electrons_per_atom": 6.0, "centre_eV": -11.13, "lower_mark_eV": -11.5, "upper_mark_eV": -11.0}, "Lu 5d": {"electrons_per_atom": 1.9, "centre_eV": null, "lower_mark_eV": null, "upper_mark_eV": -1.9}, "Lu 4f": {"electrons_per_atom": 14.0, "centre_eV": -4.25, "lower_mark_eV": -4.3, "upper_mark_eV": -4.2}, "Ge 4s": {"electrons_per_atom": 1.6, "centre_eV": -7.32, "lower_mark_eV": -13.3, "upper_mark_eV": -0.8}, "Ge 4p": {"electrons_per_atom": 2.1, "centre_eV": null, "lower_mark_eV": null, "upper_mark_eV": -1.3}, "S 3p": {"electrons_per_atom": 4.7, "centre_eV": -2.67, "lower_mark_eV": -4.7, "upper_mark_eV": -1.3}}, "shares_within_0.3_eV_of_the_valence_band_top_percent": {"S 3p": 53, "Ge 4s": 27, "Ge 4p": 11, "Lu 5d": 4, "the rest": 5}, "shares_within_0.3_eV_of_the_conduction_band_bottom_percent": {"Ge 4p": 49, "S 3p": 17, "Ge 4s": 14, "Lu 5d": 2, "the rest": 17}, "shares_of_the_highest_filled_state_percent": {"S 3p": 57, "Ge 4s": 26, "Ge 4p": 9, "Lu 5d": 3, "the rest": 4}, "shares_of_the_lowest_empty_state_percent": {"Ge 4p": 49, "S 3p": 14, "Ge 4s": 12, "Lu 5d": 2, "the rest": 23}}, "structure": {"cell": {"a": 8.377, "b": 3.825, "c": 10.669, "beta": 110.69}, "sites": [["Rb", "2e", 0.2315, 0.25, 0.275], ["Lu", "2e", 0.6325, 0.25, 0.1536], ["Ge", "2e", 0.1331, 0.25, 0.5605], ["S", "2e", 0.1232, 0.25, 0.7739], ["S", "2e", 0.6007, 0.25, 0.8991], ["S", "2e", 0.6679, 0.25, 0.4161]], "relaxed_in": "r²SCAN+rVV10", "starting_structure": "a calculated one from the Open Quantum Materials Database"}, "ground_state": {"method": "r²SCAN+rVV10", "program": "our DFT code", "energy_above_hull_meV_per_atom": 24, "magnetic_order": "none"}, "notes_on_the_results": {"notes": ["Part of Lu 5d lies far down, among the s bands, which pull its lower mark down to −12.5 eV, and can pull its centre too, which comes out at −4.43 eV, so neither is given as a value.", "Part of Ge 4p lies far down, among the s bands, which pull its lower mark down to −12.8 eV, and can pull its centre too, which comes out at −4.73 eV, so neither is given as a value.", "The highest energy at which Rb 4p holds most of the states is −10.89 eV, and the next band begins 2.35 eV above that."]}, "run_times": {"this_property": ["Our DFT code, r²SCAN+rVV10 single point with density of states (12 atoms, 84 k-points, 630-point k-mesh for the density of states): 50 s on 16 vCPUs (Intel Xeon)."]}}